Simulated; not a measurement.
{"formula": "Sr4ZrTi3O12", "space_group": "P4/mmm", "property": "surface energy and band edges", "of": {"face": "(1 0 1)", "terminations": ["O (out of TiO2), with Sr (out of SrO) at 0.52 Å, O (out of TiO2) at 0.99 Å, Sr (out of SrO) at 1.46 Å and ZrO2 at 1.93 Å beneath it as cut", "O (out of SrO), with TiO (out of TiO2) at 0.47 Å, O (out of SrO) at 0.94 Å, TiO (out of TiO2) at 1.41 Å, SrO at 1.91 Å, TiO2 at 2.37 Å, SrO at 2.85 Å and ZrO2 at 3.35 Å beneath it as cut"]}, "method": {"name": "r²SCAN on a slab", "program": "dft"}, "notes": ["The cut isn't flat, but goes round some atoms.", "The cut breaks 27.7 Sr–O (2.75 to 2.93 Å), 4.6 Ti–O (1.99 Å) and 3.1 Zr–O (1.99 to 2.12 Å) bonds per nm², for the two new faces together.", "The slab's two sides differ, so its energy and stress are their means, and any pair of numbers is in the order of the terminations.", "The slab is bare and stoichiometric. A learned potential (PET-OMat) chose its cut and starting positions, from which r²SCAN relaxed it, with its middle held.", "The remaining notes are on the crystal's structure and ground state.", "The gap in r²SCAN is typically 20 to 30% too narrow, by our tests."], "caution": "Some of these results are doubtful; see the notes after them.", "values": {"mean_surface_energy_J_per_m2": null, "ionisation_energy_eV": null, "electron_affinity_eV": null}, "structure": {"cell": {"a": 3.984, "c": 15.821}, "sites": [["Sr", "2g", 0, 0, 0.1355], ["Sr", "2g", 0, 0, 0.3783], ["Zr", "1c", 0.5, 0.5, 0], ["Ti", "1d", 0.5, 0.5, 0.5], ["Ti", "2h", 0.5, 0.5, 0.2552], ["O", "2e", 0, 0.5, 0.5], ["O", "2f", 0, 0.5, 0], ["O", "2h", 0.5, 0.5, 0.134], ["O", "2h", 0.5, 0.5, 0.3779], ["O", "4i", 0, 0.5, 0.2555]], "relaxed_in": "r²SCAN", "starting_structure": "a calculated one from the Materials Project", "slab": {"atoms": 100, "thickness_A": 19.3, "surface_cell": {"a": 3.98, "b": 16.32, "gamma": 90.0}}}, "ground_state": {"method": "r²SCAN", "program": "dft", "energy_above_hull_meV_per_atom": 34, "magnetic_order": "none"}, "notes_on_the_results": {"notes": ["More than 3.5 Å below the face, neighbouring atoms move 0.7 Å against each other as the slab relaxes, so it may no longer be a piece of this crystal. So its figures are unreliable, and none is given as a value.", "The remaining notes are on the crystal's structure and ground state.", "Another structure of this formula, one from the Materials Project in space group Pmmm, lies 8 meV per atom below the crystal."], "on_the_method": {"known_error": "None applies, since it gives no value."}}, "run_times": {"this_property": ["The learned potential PET-OMat, first guess at the structure, which DFT may not use (20 atoms): 13 s on 4 vCPUs (AMD EPYC).", "The learned potential PET-OMat, screening and relaxations of candidate slabs, 3 runs (at most 128 atoms): from 2.0 min (1 face) to 13 min (14 faces) on 16 vCPUs (AMD EPYC), summing to 21 min.", "r²SCAN single point, 12 runs: from 16 s (20 atoms, 72 k-points) to 66 s (40 atoms, 36 k-points, cell with vacuum) on 4 vCPUs (Intel Xeon), summing to 7.3 min.", "r²SCAN single point, 10 runs: from 9 s (40 atoms, 42 k-points) to 2.8 min (200 atoms, 6 k-points, cell with vacuum) on 16 vCPUs (AMD EPYC), summing to 12 min.", "r²SCAN relaxation in a fixed cell, 2 runs (20 atoms, 25 k-points, cell with vacuum): 24 s (5 steps) and 27 s (6 steps) on 4 vCPUs (Intel Xeon).", "r²SCAN relaxation in a fixed cell, 8 runs (cell with vacuum): from 13 s (40 atoms, 25 k-points, 6 steps) to 3.8 min (200 atoms, 3 k-points, 13 steps) on 16 vCPUs, summing to 9.4 min.", "r²SCAN single point with band energies, 5 runs (cell with vacuum): from 19 s (40 atoms, 36 k-points, bands at 23 k-points) to 6.3 min (200 atoms, 6 k-points, bands at 17 k-points) on 16 vCPUs (AMD EPYC), summing to 11 min.", "r²SCAN single point with band energies (20 atoms, 36 k-points, bands at 1 k-point): 11 s on 4 vCPUs (Intel Xeon).", "HSE06 single point with band energies (20 atoms, 36 k-points, bands at 1 k-point): 8 s on 16 vCPUs (AMD EPYC).", "HSE06 single point, 3 runs (cell with vacuum): from 16 s (20 atoms, 16 k-points) to 84 s (60 atoms, 4 k-points) on 16 vCPUs (AMD EPYC), summing to 2.1 min.", "Together these used 15 vCPU-hours.", "These runs were for 5 cuts of its faces together."]}}